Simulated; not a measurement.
{"formula": "BaLuIO6", "space_group": "P312", "property": "relaxed structure and formation energy", "method": {"name": "r²SCAN", "program": "our DFT code", "known_error": "On oxides and halides in our tests, it missed measured formation enthalpies by 0.07 eV per atom and volumes by 1% on average. Its competing phases and elements may have used any of our builds. Put on one zero, their energies agreed within 0.13 meV per atom in nine of ten, but about one magnetic run in fifty ended in another state."}, "notes": ["A learned potential took the relaxation's first steps, and DFT finished it. No distortion of lower symmetry was looked for, except any that an order of spins or orbitals brings, so the crystal may be unstable against one.", "The values with spin–orbit coupling rest on a further run, with no atom moved. All the others leave it out. In our tests on six compounds, our DFT code and VASP differed by 0.01 eV per atom on average in the coupling's effect on the formation energy.", "The hull is built from a list of measured and predicted phases of these elements, in the same method. Most of those were relaxed by a learned potential and then loosely by DFT, which in a few left the potential's cell as it was.", "The formation energy is relative to bcc Ba, hcp Lu (ferromagnetic in r²SCAN, unlike the real metal; the moments lower that metal by about 25 meV per Lu atom), solid I₂ and O₂ molecules.", "Our list of phases has no other structure of this formula, so none was compared.", "The gap in r²SCAN is typically 20 to 30% too narrow, by our tests.", "With spin–orbit coupling a gap in r²SCAN is usually too narrow, so it needn't be nearer the real one than the gap without."], "structure": {"cell": {"a": 5.549, "c": 5.579}, "sites": [["Ba", "1a", 0, 0, 0], ["Lu", "1d", "1/3", "2/3", 0.5], ["I", "1f", "2/3", "1/3", 0.5], ["O", "6l", 0.4007, 0.043, 0.6941]], "relaxed_in": "r²SCAN", "before_relaxation": {"source": "a guess, made by putting other elements into another crystal's structure, and relaxing or resizing it with learned potentials", "space_group": "P312", "cell": {"a": 5.533, "c": 5.622}, "sites": [["Ba", "1a", 0, 0, 0], ["Lu", "1d", "1/3", "2/3", 0.5], ["I", "1f", "2/3", "1/3", 0.5], ["O", "6l", 0.3983, 0.0407, 0.6942]]}}, "values": {"formation_energy_eV_per_atom": -2.072, "energy_above_hull_meV_per_atom": 0, "cohesive_energy_eV_per_atom": 4.81, "band_gap_eV": 2.89, "gap_is_direct": false, "least_direct_gap_eV": 2.97, "density_g_per_cm3": 5.97, "volume_Å3_per_atom": 16.53, "magnetic_order": "none", "formation_energy_with_spin_orbit_eV_per_atom": -2.061, "band_gap_with_spin_orbit_eV": 2.78, "least_direct_gap_with_spin_orbit_eV": 2.91, "dimensions_of_bonding": 3, "is_polar": false, "nearest_neighbours_Å": {"I–O": 1.89, "Lu–O": 2.21, "Ba–O": 2.72}, "neighbours": {"Ba": "6 O at 2.72 Å [BaO₆ octahedron, angles 85 to 102°]", "Lu": "6 O at 2.21 Å", "I": "6 O at 1.89 Å [IO₆ octahedron, angles 85 to 95°]", "O": "1 I at 1.89 Å, 1 Lu at 2.21 Å and 1 Ba at 2.72 Å"}, "lowest_mixture_of_other_formulas": [{"formula": "Lu3IO8", "space_group": "Cmcm", "share_of_atoms": 0.444, "formation_energy_eV_per_atom": -2.582, "structure_is_by_analogy": true}, {"formula": "Ba5I2O12", "space_group": "Pnma", "share_of_atoms": 0.352, "formation_energy_eV_per_atom": -2.07, "structure_is_from": "the Materials Project"}, {"formula": "Ba(IO3)2", "space_group": "C2/c", "share_of_atoms": 0.167, "formation_energy_eV_per_atom": -1.139, "structure_is_from": "the Materials Project"}, {"formula": "O2", "space_group": "C2/m", "share_of_atoms": 0.037, "formation_energy_eV_per_atom": -0.028, "structure_is_from": "the Materials Project"}], "energy_above_that_mixture_meV_per_atom": -5}, "notes_on_the_results": {"notes": ["Through its 6 O, Ba shares corners with 6 Lu and 6 I. Through its 6 O, Lu shares edges with 3 I, and corners with 6 Ba. Through its 6 O, I shares edges with 3 Lu, and corners with 6 Ba.", "The relaxed crystal is itself among the listed phases, one built by analogy with a form of BaScIO₆.", "No moments survive from a start with parallel spins.", "The band gap is indirect, from M to Γ. The least direct gap lies at Γ."]}, "run_times": {"relaxation_and_ground_state": ["The learned potential PET-MAD, first guess at the structure, which DFT may not use (9 atoms): 10 s on 4 vCPUs (Intel Xeon).", "Our DFT code, r²SCAN single point, 3 runs (9 atoms): from 11 s (4×4×4 k-mesh) to 29 s (7×7×7 k-mesh) on 4 vCPUs (Intel Xeon), summing to 58 s.", "Our DFT code, r²SCAN relaxation (9 atoms, 4×4×4 k-mesh, 6 steps): 14 s on 4 vCPUs (Intel Xeon).", "Our DFT code, r²SCAN single point with band energies, 2 runs (9 atoms, 4×4×4 k-mesh): 13 s (bands at 21 k-points) and 31 s (bands at 66 k-points) on 4 vCPUs (Intel Xeon).", "Our DFT code, r²SCAN+SOC single point with band energies (9 atoms, 4×4×4 k-mesh, bands at 10 k-points): 29 s on 4 vCPUs (Intel Xeon).", "Our DFT code, r²SCAN+SOC single point with band energies (9 atoms, 4×4×4 k-mesh, with a search for the band edges over many further k-points): 8 s on 16 vCPUs (Intel Xeon).", "Together these used 12 vCPU-minutes."]}}